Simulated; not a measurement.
{"formula": "TmFe6Sn6", "space_group": "P6/mmm", "property": "magnetic ground state among collinear orders", "method": {"name": "r²SCAN", "program": "our DFT code", "known_error": "On metals of V to Ni other than oxides and halides in our tests, it told rightly whether a magnet has a net moment or is an antiferromagnet in 82 of 96, made strong magnets' net moments 14% too large on average, and gave moments to 13 of 22 that have no magnetic order. Its competing phases and elements may have used one too. Put on one zero, their energies agreed within 0.13 meV per atom in nine of ten, but about one magnetic run in fifty ended in another state."}, "notes": ["The moments are spins alone, and a site's is that within a sphere whose radius is about 0.4 of its atom's shortest bond.", "A label such as Sn3 counts that element's sites, in the structure's order.", "The values with spin–orbit coupling rest on a further run, with no atom moved and the spins started along c. All the others leave it out. That run, and the one without it on the same k-points, are VASP's in r²SCAN, since our DFT code can't add it with our PAW files that hold 4f electrons in the core. VASP's hold them there too.", "Tm is calculated as trivalent, with its 4f electrons held in the core, so their moment and levels are left out. Its PAW file is pslibrary's, regenerated with an added f projector that was set by agreement with VASP.", "r²SCAN puts the magnetic metals Cr, Fe and Co too low in energy beside many of their compounds, so one that has been made can seem unstable, most of all where that element is among its competing phases. r²SCAN puts grey tin, the reference for Sn, about 0.1 eV per atom too far below white tin, the metal (against the real difference in Mehl et al., arXiv:2010.07168). So a metal's formation energy can be about 0.1 eV too high for each Sn atom, as our fit to measured intermetallics also finds, with a wide scatter. That changes its energy above the hull only where elemental Sn is a competing phase.", "The ground state's values with spin–orbit coupling are our DFT code's without it, plus the changes that VASP finds in r²SCAN, since our DFT code can't add it with our PAW files that hold 4f electrons in the core.", "r²SCAN can give a metal moments that are too large, or that the real one lacks, and can choose the wrong order."], "caution": "Some of these results are doubtful; see the notes after them.", "values": {"magnetic_order_without_4f_moments": "antiferromagnetic", "kind_of_order_is_decided_in_this_method": true, "net_moment_without_4f_moments_μB_per_formula_unit": 0.0, "site_moments_without_4f_moments_μB": {"Fe": [2.71, -2.71], "Sn3": [0.04, -0.04]}, "with_spin_orbit": {"sizes_of_spin_moments_without_4f_moments_μB": {"Fe": 2.72}}, "without_it_on_the_same_k_points": {"sizes_of_spin_moments_without_4f_moments_μB": {"Fe": 2.72}}, "list_of_orders": [{"order": "the ground state's order (spins opposed in none of the Fe–Fe pairs at 2.70 Å, all at 4.43 Å and all at 4.55 Å)", "energy_meV_per_magnetic_atom": -7.5}, {"order": "parallel spins", "energy_meV_per_magnetic_atom": 0}, {"order": "spins opposed in none of the Fe–Fe pairs at 2.70 Å, all at 4.43 Å and none at 4.55 Å", "energy_meV_per_magnetic_atom": 0.7}, {"order": "spins opposed in none of the Fe–Fe pairs at 2.70 Å, none at 4.43 Å and all at 4.55 Å", "energy_meV_per_magnetic_atom": 1.9}]}, "structure": {"cell": {"a": 5.402, "c": 8.936}, "sites": [["Tm", "1a", 0, 0, 0], ["Fe", "6i", 0.5, 0, 0.2469], ["Sn", "2c", "1/3", "2/3", 0], ["Sn", "2d", "1/3", "2/3", 0.5], ["Sn", "2e", 0, 0, 0.3354]], "relaxed_in": "r²SCAN", "starting_structure": "a calculated one from the Materials Project"}, "ground_state": {"method": "r²SCAN", "program": "our DFT code", "energy_above_hull_meV_per_atom": 61}, "notes_on_the_results": {"notes": ["By their coarse meshes of k-points, the list's energies can be several meV off.", "Spins are parallel out to 2.70 Å, and opposed in all of the Fe–Fe pairs at 4.41 Å and in all at 4.52 Å. The spins form alternating (001) layers, 4.5 Å apart.", "This is the lowest state found from 15 collinear starts. The list's distances and energies, per Fe, are from rougher runs with fewer k-points, on the structure relaxed from parallel spins. With the two compared states relaxed and with the full k-points, this state lies 8.1 meV per Fe below parallel spins. The list leaves out further states, from +127 up."]}}